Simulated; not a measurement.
{"formula": "Nb4W5Mo", "space_group": "P4/mmm", "property": "plasma frequency and Fermi velocity", "method": {"name": "r²SCAN", "program": "The DFT code and BoltzTraP2 26.3.1", "known_error": "In our tests on 28 metals, its plasma frequencies missed the measured ones by 13% in the median and were mostly too high, most of all in the magnets Fe and FeSn, at 1.7 and 2.6 times the measured."}, "notes": ["BoltzTraP2 interpolated the bands from 1995 irreducible k-points. The sums over the Fermi surface are at 300 K, without spin–orbit coupling. The plasma frequency is Drude's, unscreened. All electrons are taken to have one mean free path λ, which isn't calculated. Correlations that make electrons heavier are left out."], "values": {"plasma_frequency_eV": 7.25, "rms_fermi_velocity_1e5_m_per_s": 8.71, "resistivity_times_mean_free_path_1e-16_ohm_m2": 8.66, "lowest_plasma_frequency_eV": 6.69, "highest_plasma_frequency_eV": 7.52, "resistivity_times_mean_free_path_along_best_axis_1e-16_ohm_m2": 8.01, "resistivity_times_mean_free_path_along_worst_axis_1e-16_ohm_m2": 10.3}, "structure": {"cell": {"a": 3.211, "c": 16.1}, "sites": [["Nb", "2g", 0, 0, 0.1008], ["Nb", "2g", 0, 0, 0.3017], ["W", "1c", 0.5, 0.5, 0], ["W", "2h", 0.5, 0.5, 0.202], ["W", "2h", 0.5, 0.5, 0.4037], ["Mo", "1b", 0, 0, 0.5]], "relaxed_in": "r²SCAN", "starting_structure": "a calculated one from the Alexandria database"}, "ground_state": {"method": "r²SCAN", "program": "dft", "energy_above_hull_meV_per_atom": 31, "magnetic_order": "none"}, "notes_on_the_results": {"notes": ["The plasma frequency is 7.52 eV in the ab plane and 6.69 along c, with a root mean square of 7.25. On their own k-mesh, these sums have 0.44 states per eV and atom at the Fermi level.", "The resistivity times λ is 8.01 × 10⁻¹⁶ Ω m² in the ab plane and 10.3 along c, with a harmonic mean of 8.66."]}, "run_times": {"this_property": ["r²SCAN single point with band energies (10 atoms, 288 k-points, bands at 57 k-points): 18 s on 4 vCPUs (AMD EPYC).", "r²SCAN single point with band energies, 9 runs (10 atoms, 288 k-points): from 12 s (bands at 132 k-points) to 24 s (bands at 814 k-points) on 16 vCPUs (AMD EPYC), summing to 2.6 min.", "BoltzTraP2, band interpolation and Boltzmann transport, 5 runs (10 atoms, 11 bands): from 9 s (57 irreducible k-points) to 41 s (1,995 irreducible k-points) on 4 vCPUs (AMD EPYC), summing to 88 s.", "Together these used 48 vCPU-minutes."]}}